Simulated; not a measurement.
{"formula": "BaLa2In2O7", "space_group": "P4_2/mnm", "property": "dielectric response", "method": {"name": "r²SCAN perturbation theory, at 0 K", "program": "dft", "known_error": "In our tests against measurements, in r²SCAN, electronic permittivities of main-group and closed-shell compounds were typically 4% too high (65 crystals), and static ones from 20 to 40 were 16% off (20, mostly measured at room temperature)."}, "notes": ["The indices and the reflectance, at normal incidence, hold well below the gap and above the vibrations, and the polarisability is by Clausius and Mossotti's relation. A single permittivity is a mean over directions, and the single index and the reflectance follow from the mean electronic permittivity. The principal indices are listed lowest first, and the birefringence is their spread.", "Tensors have x along a and y in the plane of a and b, and a Born tensor is that of the atom at its site's listed position, with a row for each direction of the field. An element's sites are numbered in the structure's order.", "The listed frequencies are harmonic, at Γ and transverse, with each degenerate set given once. Stability away from Γ wasn't calculated.", "The remaining notes are on the crystal's structure and ground state.", "The gap in r²SCAN is typically 20 to 30% too narrow, by our tests."], "values": {"static_permittivity": 22.3, "electronic_permittivity": 4.33, "ionic_permittivity": 17.9, "refractive_index": 2.08, "principal_refractive_indices": [2.08, 2.08, 2.085], "birefringence": 0.005, "reflectance_below_the_gap": 0.123, "electronic_polarisability_Å3_per_formula_unit": 23.1, "static_permittivity_tensor": [[22.3, 0, 0], [0, 22.3, 0], [0, 0, 22.3]], "electronic_permittivity_tensor": [[4.33, 0, 0], [0, 4.33, 0], [0, 0, 4.35]], "born_charges_e": [{"site": "Ba", "mean": 2.78, "tensor": [[2.81, 0.22, 0], [0.22, 2.81, 0], [0, 0, 2.74]]}, {"site": "La", "mean": 4.03, "tensor": [[3.99, 0.27, 0.09], [0.27, 3.99, 0.09], [-0.03, -0.03, 4.11]]}, {"site": "In", "mean": 3.35, "tensor": [[3.33, 0.02, 0.04], [0.02, 3.33, 0.04], [-0.15, -0.15, 3.4]]}, {"site": "O1", "mean": -2.53, "tensor": [[-2.57, 0.19, 0], [0.19, -2.57, 0], [0, 0, -2.45]]}, {"site": "O2", "mean": -2.47, "tensor": [[-2.76, 0.09, 0], [0.09, -2.76, 0], [0, 0, -1.89]]}, {"site": "O3", "mean": -2.41, "tensor": [[-2.08, -0.06, 0], [-0.06, -2.08, 0], [0, 0, -3.05]]}, {"site": "O4", "mean": -2.46, "tensor": [[-2.55, -0.11, 0], [-0.13, -2.76, 0], [0, 0, -2.06]]}, {"site": "O5", "mean": -2.62, "tensor": [[-2.36, 0.05, -0.41], [0.05, -2.36, -0.41], [-0.34, -0.34, -3.13]]}], "infrared_active_frequencies_cm-1": [45, 72, 85, 111, 124, 129, 130, 139, 146, 149, 178, 211, 217, 217, 226, 233, 235, 257, 260, 270, 280, 349, 355, 437, 457, 524, 545, 608, 619, 666], "permittivity_that_each_adds": [0.02, 0.86, 0.06, 1.94, 0.11, 0.41, 0.11, 3.23, 0.1, 0.01, 0.01, 0.21, 0.9, 1.14, 1.93, 1.32, 1.36, 0.18, 2.18, 1.18, 0.01, 0.08, 0.0, 0.0, 0.02, 0.24, 0.15, 0.16, 0.01, 0.0], "other_optical_frequencies_cm-1": [45, 63, 71, 71, 79, 82, 83, 92, 97, 102, 106, 112, 112, 117, 119, 120, 124, 124, 128, 136, 139, 144, 144, 158, 162, 166, 169, 170, 176, 197, 198, 200, 215, 217, 223, 231, 233, 237, 240, 247, 248, 248, 254, 255, 256, 260, 272, 276, 288, 290, 299, 302, 307, 315, 321, 328, 329, 338, 355, 411, 415, 421, 425, 429, 434, 450, 528, 547, 599, 608, 632, 673], "highest_polar_longitudinal_frequency_cm-1": 667}, "structure": {"cell": {"a": 5.942, "c": 20.798}, "sites": [["Ba", "4f", 0.2421, 0.2421, 0], ["La", "8j", 0.2257, 0.2257, 0.1846], ["In", "8j", 0.2424, 0.2424, 0.3989], ["O", "4e", 0, 0, 0.0914], ["O", "4e", 0, 0, 0.3679], ["O", "4g", 0.2969, 0.7031, 0], ["O", "8h", 0, 0.5, 0.1131], ["O", "8j", 0.3136, 0.3136, 0.29]], "relaxed_in": "r²SCAN", "starting_structure": "a measured one from the Crystallography Open Database"}, "ground_state": {"method": "r²SCAN", "program": "dft", "energy_above_hull_meV_per_atom": 0, "magnetic_order": "none"}, "notes_on_the_results": {"notes": ["Of the 17.9 that the ions add to the mean permittivity, 3.23 comes from the vibration at 139 cm⁻¹ (kinetic energy 41% La, 39% In and 15% O), 2.18 from that at 260 cm⁻¹ (87% O and 13% In) and 1.94 from that at 111 cm⁻¹ (78% Ba and 12% O). The lowest vibration that adds 0.1 or more is at 72 cm⁻¹ (72% Ba and 21% La), and adds 0.86. The polar vibrations' mean frequency, weighted by what each adds and taken over inverse squares, is 157 cm⁻¹.", "The lowest optical vibration's kinetic energy is 60% La, 26% In and 14% O, and the highest one's 100% O.", "The structure's symmetry forbids piezoelectricity."]}, "run_times": {"this_property": ["r²SCAN DFPT Γ-point phonons, permittivity and Born charges with their ground state (48 atoms, 16 k-points, further k-points of its own for the field's response): 3.8 min on 16 vCPUs (AMD EPYC)."]}}